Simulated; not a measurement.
{"film": "amorphous Ga–Zn oxide (Ga:Zn = 1:5)", "defect": "one added H", "method": "Plane-wave PAW DFT in VASP 6.6.1, with the potentials In_d, Ga_d_GW, Zn, O and H, at 450 eV, in a periodic amorphous cell of about 72 metal atoms, made self-consistent at the one k-point (¼, ¼, ¼). Each run begins with a rough one in PBEsol, which in a charged cell gives a BRMIX warning, as it starts from neutral atoms. Every run is a single point at a structure that r²SCAN relaxed in our DFT code, in a cell that a learned potential had quenched. A defect's structure is a minimum from a search about one site. It needn't be the lowest there, nor its charge the stable one. The cell has one defect for about 100 O, and a uniform background cancels any charge. Its O are matched to the perfect film's by the least movement, which also names any vacant site, and a distance from the defect is from the nearest of that site and its H. r²SCAN and LAK are meta-GGAs, and HSE06 is a screened hybrid. A quadrupole coupling, as NMR sees it, is C_Q = eQV_zz/h, where V_zz is the largest principal value in size of the electric field gradient at the nucleus, with the atoms at rest and no spin. η is that tensor's asymmetry, from 0 to 1, and near 1 the sign of C_Q means little. Q is 2.85783 for ²H, −25.58 for ¹⁷O, 772 for ¹¹⁵In, 107 for ⁷¹Ga and 122 for ⁶⁷Zn, in mb (Pyykkö, Mol. Phys. 116, 1328, 2018), the last good to 8%. The cores are frozen, so their polarisation is left out. The atoms described are any H, any hydroxyl's O, the nearest metal to any H on metal and, where electrons are trapped, the nearby metal or pair of metals whose spheres gain most s electrons in r²SCAN. Beside an H, those must also match the metals that hold the electrons in our DFT code. If that leaves no O or no metal, the most changed one is added, which is that within 4 Å whose 1s level the defect moves most, up or down. In, Ga and Zn count as bonded to O within 2.65, 2.35 and 2.5 Å, and to H within 2.45, 2.2 and 2.25, and H to O within 1.3.", "film's_making": "The film is modelled by 7 cubic, periodic and stoichiometric cells of 150 atoms, with no surface and no hydrogen of their own. A learned potential cooled each from a melt, at 30 K/ps from 1,900 to 700 K, at no pressure. Most compositions were cooled more slowly, but those like this one then tend to crystallise. 1 more of this film's cells was dropped for beginning to crystallise. r²SCAN relaxed the cells to zero pressure, though a cube keeps a shear stress of about 1 GPa, and aged them: it put a vacancy (neutral, and +2) or a proton at each O, or a hydride beside each metal atom, relaxed, undid that and relaxed again, and kept any form that was over 0.04 eV lower with no O–O or metal–metal bond. A wider search can still find lower ones. A sputtered or ALD film isn't made so, and its structure may differ.", "known_errors": "Against PySCF's r²SCAN with all electrons in 11 small molecules, the gradients at In, Ga and Zn were on average 10 to 12% too small with the usual potentials, and 2 to 4% with semicore ones, which free the next s and p shells. With either they were about 4% too small at O, and 3% too large at H. In four cells of amorphous InGaZnO₄, semicore potentials raised In's by 10%, Ga's by 9% and Zn's by 4%. No value here is corrected for that. In five defects' cells with the usual potentials, a cutoff of 600 eV or four k-points moved an element's in r²SCAN by under 1% on average. No larger cell was tried, and no second code has repeated a film.", "lab_check": "Against seven measured couplings of Zn, Ga and O in crystalline oxides and hydroxides, r²SCAN's median miss was 20%, which misses our bar of 15%, LAK's 20% and HSE06's 18%. r²SCAN's were 20 to 26% too small at three Ga, 43% at the one Zn, and up to 17% too large at three O. With semicore potentials, which we tried afterwards, its median miss was 18%. We found none at In or H, or in a film.", "series": "Quadrupole couplings: added H atoms in amorphous Ga–Zn oxide (Ga:Zn = 1:5)", "cell": {"name": "cell 7, site 147", "atoms_with_no_defect": "Ga12 Zn60 O78", "side_Å": 12.29, "film's_density_g/cm³": 5.27}, "charge": "−1", "hydrogen_is": "a hydroxyl", "atoms_within_4_Å_of_the_defect_or_described_below,_by_their_numbers_in_this_cell,_xyz_in_Å": "H 150: 0.00 0.00 0.00; O 147: 0.94 0.20 -0.18; Zn 46: -1.64 0.64 1.40; O 128: -1.46 -1.44 1.20; Zn 68: 1.65 0.39 1.68; Zn 35: 1.47 -1.24 -1.48; Zn 61: 0.81 1.97 -1.18; O 93: -0.07 1.17 2.51; Zn 38: -1.45 -2.35 -0.51; Zn 55: -2.33 1.85 -0.59; Zn 34: -1.40 0.22 -2.72; O 101: -0.93 2.04 -2.10; O 112: 0.29 -2.77 -1.33; O 148: 0.43 -0.54 -3.07; O 142: 1.22 -1.14 2.82; Zn 64: -0.21 -2.39 2.34; O 106: -2.42 -1.39 -1.99; O 73: 2.21 1.72 -2.52; O 135: 0.80 3.69 -0.31; O 109: 3.00 1.75 1.58", "about_this_form": ["In r²SCAN this form's highest filled level lies over the conduction edge or within 0.3 eV of it, so in a larger cell the band may take its electrons.", "Its H is bonded as at charge +1, and metals nearby trap the two further electrons. Except in Ga-rich films with no In, such forms nearly always lie over their site's form at +1 in HSE06, even with the Fermi level at the conduction edge.", "The film doesn't go back once this defect is undone, so its changes include a lasting rearrangement."], "nuclei": [{"nucleus": "²H of atom 150", "is": "a hydroxyl's H", "neighbours_(and_how_many_O_each_metal_has)": "nearest O at 0.975 and 2.38 Å; its O has Zn at 2.00 Å (4 O), Zn at 2.01 Å (4 O), Zn at 2.04 Å (4 O)", "C_Q_MHz": {"r²SCAN": 0.272, "LAK": 0.272, "HSE06": 0.273}, "η": {"r²SCAN": 0.04, "LAK": 0.04, "HSE06": 0.04}}, {"nucleus": "¹⁷O of atom 147", "is": "a hydroxyl's O", "neighbours_(and_how_many_O_each_metal_has)": "Zn at 2.00 Å (4 O), Zn at 2.01 Å (4 O), Zn at 2.04 Å (4 O); H at 0.975 Å", "from_the_defect_Å": 0.98, "in_the_perfect_film": "Zn at 1.96 Å (4 O), Zn at 2.00 Å (4 O), Zn at 2.02 Å (4 O), Zn at 2.03 Å (4 O)", "moved_from_there_Å": 0.37, "in_the_perfect_film_in_r²SCAN": {"C_Q_MHz": -2.32, "η": 0.75}, "C_Q_MHz": {"r²SCAN": -5.67, "LAK": -6.05, "HSE06": -5.69}, "η": {"r²SCAN": 0.09, "LAK": 0.1, "HSE06": 0.07}}, {"nucleus": "⁶⁷Zn of atom 46", "is": "a metal with a share of the trapped electrons", "neighbours": "O at 2.00, 2.00 and 2.09 Å; nearest metal Zn at 2.43 Å", "from_the_defect_Å": 2.25, "in_the_perfect_film": "O at 1.97, 1.97, 2.02 and 2.02 Å; nearest metal Zn at 3.02 Å", "moved_from_there_Å": 0.81, "s_electrons_gained_in_r²SCAN": 0.11, "in_the_perfect_film_in_r²SCAN": {"C_Q_MHz": 19.4, "η": 0.28}, "C_Q_MHz": {"r²SCAN": 15.8, "LAK": 16.6, "HSE06": 16.9}, "η": {"r²SCAN": 0.38, "LAK": 0.45, "HSE06": 0.5}}, {"nucleus": "⁶⁷Zn of atom 55", "is": "a metal with a share of the trapped electrons", "neighbours": "O at 1.96, 1.99 and 2.07 Å; nearest metal Zn at 2.43 Å", "from_the_defect_Å": 3.03, "in_the_perfect_film": "O at 1.91, 1.94, 1.99 and 1.99 Å; nearest metal Zn at 2.88 Å", "moved_from_there_Å": 0.42, "s_electrons_gained_in_r²SCAN": 0.08, "in_the_perfect_film_in_r²SCAN": {"C_Q_MHz": 15.6, "η": 0.71}, "C_Q_MHz": {"r²SCAN": -9.1, "LAK": -10.1, "HSE06": -10.6}, "η": {"r²SCAN": 0.86, "LAK": 0.77, "HSE06": 0.76}}], "other_atoms_within_4_Å": {"columns": "the atom (and its neighbours), its distance from the defect in Å, C_Q in MHz in the perfect film in r²SCAN, the same here in r²SCAN, LAK and HSE06, and η here in r²SCAN", "rows": ["O 128 (Zn4) 2.38 1.06 -1.29 -1.28 -1.30 0.91", "Zn 68 (4 O) 2.39 21.4 -20.6 -20.9 -21.6 0.58", "Zn 35 (4 O) 2.43 10.0 -17.5 -17.7 -18.2 0.78", "Zn 61 (4 O) 2.44 11.4 -11.6 -11.7 -12.0 0.86", "O 93 (Zn4) 2.77 -1.27 1.49 1.39 1.48 0.92", "Zn 38 (4 O) 2.81 8.8 -12.9 -13.1 -13.4 0.76", "Zn 34 (4 O) 3.07 16.4 15.8 16.1 15.9 0.24", "O 101 (Zn4) 3.07 -2.59 -3.06 -2.90 -3.08 0.20", "O 112 (Zn4) 3.09 1.14 1.02 0.97 1.07 0.64", "O 148 (GaZn3, was GaZn2) 3.15 3.46 3.24 3.08 3.36 0.76", "O 142 (Zn4) 3.28 2.11 -2.34 -2.24 -2.39 0.32", "Zn 64 (4 O) 3.35 13.2 13.7 13.9 14.2 0.53", "O 106 (GaZn3) 3.43 -2.52 -2.66 -2.60 -2.81 0.60", "O 73 (GaZn2) 3.77 5.26 5.50 5.16 5.66 0.36", "O 135 (Zn4) 3.79 -1.64 -1.65 -1.58 -1.71 0.42", "O 109 (Zn4) 3.82 1.75 1.82 1.76 1.83 0.94"]}, "run_times": ["r²SCAN ground state, with core levels and field gradients, in VASP, 2 runs (150 to 151 atoms): 501 to 585 s each on 16 vCPUs (AMD EPYC, Intel Xeon).", "LAK ground state, with core levels and field gradients, in VASP (151 atoms): 546 s on 16 vCPUs (Intel Xeon).", "HSE06 ground state, with core levels and field gradients, in VASP (151 atoms): 2,464 s on 16 vCPUs (AMD EPYC)."]}